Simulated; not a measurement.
{"formula": "Sb3AsS6", "space_group": "P2_1/m", "property": "Raman spectrum", "method": {"name": "harmonic modes at Γ, from force constants by displacements in r²SCAN+rVV10, and Born charges and Raman tensors by perturbation theory in r²SCAN, with Placzek's formula for a powder's areas at 532 nm and 300 K, off resonance", "program": "The DFT code, with our own scripts for the modes, their symmetries and their areas", "known_error": "In our tests on 40 insulators, half of 110 measured Raman lines were met within 1.4%, and nine in ten within 7%."}, "notes": ["Strongest means of largest area. Widths aren't calculated, and a narrow line may stand taller.", "Only a few kinds of bond are examined in naming a mode's motion, so it may also stretch others.", "The values leave out spin–orbit coupling."], "caution": "Some of these results are doubtful; see the notes after them.", "values": {"lines_allowed_by_symmetry": 30, "strongest_line_cm-1": null, "strongest_line_percent_of_area": null, "strongest_line_efficiency_1e-9_per_cm_per_sr": null, "total_efficiency_1e-9_per_cm_per_sr": null, "lines": [{"frequency_cm-1": 32, "symmetry": "Bg", "area_percent_of_strongest": null, "kinetic_energy_and_motion": "Sb 68%, S 26%"}, {"frequency_cm-1": 39, "symmetry": "Ag", "area_percent_of_strongest": null, "kinetic_energy_and_motion": "Sb 56%, S 33%"}, {"frequency_cm-1": 51, "symmetry": "Ag", "area_percent_of_strongest": null, "kinetic_energy_and_motion": "Sb 38%, As 34%, S 28%"}, {"frequency_cm-1": 54, "symmetry": "Bg", "area_percent_of_strongest": null, "kinetic_energy_and_motion": "As 86%"}, {"frequency_cm-1": 58, "symmetry": "Bg", "area_percent_of_strongest": null, "kinetic_energy_and_motion": "Sb 97%"}, {"frequency_cm-1": 59, "symmetry": "Ag", "area_percent_of_strongest": null, "kinetic_energy_and_motion": "Sb 73%, S 22%"}, {"frequency_cm-1": 61, "symmetry": "Ag", "area_percent_of_strongest": null, "kinetic_energy_and_motion": "Sb 82%, S 17%"}, {"frequency_cm-1": 71, "symmetry": "Bg", "area_percent_of_strongest": null, "kinetic_energy_and_motion": "Sb 94%"}, {"frequency_cm-1": 90, "symmetry": "Ag", "area_percent_of_strongest": null, "kinetic_energy_and_motion": "As 50%, S 29%, Sb 21%"}, {"frequency_cm-1": 106, "symmetry": "Ag", "area_percent_of_strongest": null, "kinetic_energy_and_motion": "Sb 61%, S 20%, As 19%"}, {"frequency_cm-1": 112, "symmetry": "Bg", "area_percent_of_strongest": null, "kinetic_energy_and_motion": "S 80%, Sb 20%"}, {"frequency_cm-1": 122, "symmetry": "Ag", "area_percent_of_strongest": null, "kinetic_energy_and_motion": "Sb 76%, S 16%"}, {"frequency_cm-1": 134, "symmetry": "Ag", "area_percent_of_strongest": null, "kinetic_energy_and_motion": "Sb 65%, S 32%"}, {"frequency_cm-1": 157, "symmetry": "Ag", "area_percent_of_strongest": null, "kinetic_energy_and_motion": "S 89%"}, {"frequency_cm-1": 164, "symmetry": "Ag", "area_percent_of_strongest": null, "kinetic_energy_and_motion": "S 95%"}, {"frequency_cm-1": 176, "symmetry": "Bg", "area_percent_of_strongest": null, "kinetic_energy_and_motion": "S 96%; stretches As–S"}, {"frequency_cm-1": 185, "symmetry": "Ag", "area_percent_of_strongest": null, "kinetic_energy_and_motion": "S 61%, Sb 39%"}, {"frequency_cm-1": 199, "symmetry": "Ag", "area_percent_of_strongest": null, "kinetic_energy_and_motion": "S 96%; stretches Sb–S"}, {"frequency_cm-1": 200, "symmetry": "Bg", "area_percent_of_strongest": null, "kinetic_energy_and_motion": "S 97%; stretches Sb–S"}, {"frequency_cm-1": 207, "symmetry": "Bg", "area_percent_of_strongest": null, "kinetic_energy_and_motion": "S 93%; stretches Sb–S"}, {"frequency_cm-1": 212, "symmetry": "Bg", "area_percent_of_strongest": null, "kinetic_energy_and_motion": "S 97%; stretches Sb–S"}, {"frequency_cm-1": 216, "symmetry": "Bg", "area_percent_of_strongest": null, "kinetic_energy_and_motion": "S 96%; stretches Sb–S"}, {"frequency_cm-1": 254, "symmetry": "Ag", "area_percent_of_strongest": null, "kinetic_energy_and_motion": "S 92%; stretches Sb–S"}, {"frequency_cm-1": 265, "symmetry": "Ag", "area_percent_of_strongest": null, "kinetic_energy_and_motion": "S 86%; stretches Sb–S"}, {"frequency_cm-1": 273, "symmetry": "Ag", "area_percent_of_strongest": null, "kinetic_energy_and_motion": "S 88%; stretches Sb–S"}, {"frequency_cm-1": 291, "symmetry": "Ag", "area_percent_of_strongest": null, "kinetic_energy_and_motion": "S 81%; stretches Sb–S"}, {"frequency_cm-1": 301, "symmetry": "Ag", "area_percent_of_strongest": null, "kinetic_energy_and_motion": "S 69%, As 25%; stretches As–S"}, {"frequency_cm-1": 316, "symmetry": "Ag", "area_percent_of_strongest": null, "kinetic_energy_and_motion": "S 85%; stretches Sb–S"}, {"frequency_cm-1": 339, "symmetry": "Ag", "area_percent_of_strongest": null, "kinetic_energy_and_motion": "S 79%, As 21%; stretches As–S"}, {"frequency_cm-1": 359, "symmetry": "Ag", "area_percent_of_strongest": null, "kinetic_energy_and_motion": "S 82%, Sb 18%; stretches Sb–S"}], "optical_modes_by_where_symmetry_allows_them": {"Raman": "20Ag + 10Bg", "infrared": "9Au + 18Bu"}, "mean_electronic_permittivity": 11.67}, "structure": {"cell": {"a": 11.355, "b": 3.761, "c": 11.848, "beta": 102.1}, "sites": [["Sb", "2e", 0.0616, 0.25, 0.1459], ["Sb", "2e", 0.4484, 0.25, 0.6696], ["Sb", "2e", 0.8478, 0.25, 0.4209], ["As", "2e", 0.6818, 0.25, 0.9557], ["S", "2e", 0.1076, 0.25, 0.4256], ["S", "2e", 0.114, 0.25, 0.9549], ["S", "2e", 0.2736, 0.25, 0.7514], ["S", "2e", 0.4476, 0.25, 0.111], ["S", "2e", 0.6315, 0.25, 0.4755], ["S", "2e", 0.7678, 0.25, 0.7962]], "relaxed_in": "r²SCAN+rVV10", "starting_structure": "a calculated one from the Alexandria database"}, "ground_state": {"method": "r²SCAN+rVV10", "program": "dft", "energy_above_hull_meV_per_atom": 73, "magnetic_order": "none"}, "notes_on_the_results": {"notes": ["In r²SCAN+rVV10 the least direct gap is only 0.59 eV, under our limit of 0.7 eV, below which a response of third order depends strongly on the gap, and may not be converged. So the lines' areas are unsettled, and nothing that rests on them counts as a value.", "Its lines under 50 cm⁻¹ aren't counted among the strongest, in the shares or in the efficiencies. They lie close to the laser's own line, and their areas go nearly as the inverse square of an unsure frequency. As calculated, and in percent of the strongest line above 50 cm⁻¹, those areas are 35 at 32 and 4 at 39 cm⁻¹.", "By the unsettled areas, the line of largest area above 50 cm⁻¹, at 54 cm⁻¹ and of symmetry Bg, has an efficiency of 147228 × 10⁻⁹ per cm and steradian, and 37% of the area of all the lines above 50 cm⁻¹. Together, they have 402383 × 10⁻⁹ per cm and steradian.", "The line at 176 cm⁻¹ is 66% as strong as the strongest, so the calculation's error could make them change places.", "In the vibration at 54 cm⁻¹, with the largest move of an atom taken as 0.1 Å, the first-order changes of length include −0.05 to +0.05 Å for As–S (2.30 to 2.42 Å long, and changing most at 2.42) and −0.02 to +0.02 Å for Sb–S (2.38 to 2.82 Å long, and changing most at 2.68).", "For the three strongest lines above 50 cm⁻¹ by the unsettled areas, the sites with at least 15% of the kinetic energy are: As (86%) in the Bg line at 54 cm⁻¹; S4 (62%) and S2 (21%) in the Bg line at 176 cm⁻¹; S3 (58%) and S1 (19%) in the Bg line at 112 cm⁻¹. An element's sites are numbered in the structure's order.", "With a least direct gap of only 0.59 eV in r²SCAN+rVV10, the Raman strengths are rough, and in our test a gap of 1.2 eV gave ZnO the wrong strongest line. They grow fast as a gap narrows, so any error in the gap shows in them, and a laser of 2.33 eV that is near the real gap, or above it, gives other strengths, by resonance.", "In its harmonic spectrum, by frozen waves, a mode at Γ or on the zone's boundary is too soft, beside the calculation's noise, to be sure of its frequency or that it's real.", "The remaining notes are on the crystal's structure and ground state.", "The crystal's relaxation moved far from the starting structure.", "Started from a learned potential's guess instead, DFT relaxes the crystal into another form, with space group P2_1/m and 25.17 Å³ per atom, which is 9 meV per atom lower.", "Another structure of this formula, one from the Materials Project in space group Pmc2_1, lies 52 meV per atom below the crystal.", "In r²SCAN+rVV10, a gap as narrow as this crystal's is often half the real one, or less."]}, "run_times": {"this_property": ["r²SCAN+rVV10 finite-difference Γ-point phonons with their ground state (20 atoms, 90 k-points): 14 min on 16 vCPUs (Intel Xeon).", "r²SCAN DFPT permittivity and Born charges with their ground state (20 atoms, 90 k-points, further k-points of its own for the field's response): 4.0 min on 16 vCPUs (AMD EPYC).", "r²SCAN DFPT Raman tensors and χ⁽²⁾ with their ground state (20 atoms, 24 k-points, 350-point k-mesh for the density and further k-points of its own for the field's response): 2.0 h on 16 vCPUs (Intel Xeon).", "Together these used 37 vCPU-hours."]}}